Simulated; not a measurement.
{"formula": "Pb2PaBr8", "space_group": "C2/m", "property": "band gap", "method": {"name": "HSE06, without phonons or spin–orbit coupling", "program": "dft", "known_error": "We have no test on such magnets, and in our tests on four magnetic dioxides of actinides HSE06 missed the measured gap by 0.3 eV on average."}, "notes": ["Spin–orbit coupling, which is left out, may narrow this gap.", "In our tests on 186 insulators with lead, it took 0.3 eV off the gap in the median, and up to 1.4.", "HSE06 with spin–orbit coupling isn't set up here for magnets.", "Coordinates of k are in the reciprocal axes of the conventional cell.", "The remaining notes are on the crystal's structure and ground state.", "Few compounds of Pa have been made, so a missing competing phase is likelier than usual.", "A partly filled 5f shell has several states in r²SCAN, and a calculation can end in one that is up to 0.1 eV per atom above the lowest, with another gap and another ranking of the magnetic orders.", "r²SCAN puts the filled 5f levels of protactinium too high and the empty ones too low, so the real gap may be much wider than r²SCAN's, as it was by 1.5 to 2 eV in our tests of three dioxides.", "The ground state's two gaps alone don't show whether spin–orbit coupling has inverted the bands.", "r²SCAN+rVV10 can choose the wrong magnetic order, or give one to a crystal that really has none."], "caution": "The crystal's structure or ground state is in some doubt; see the notes after the results.", "values": {"band_gap_eV": 2.99, "gap_type": "direct", "valence_top_at": "zone-boundary point k = (0.5, 0.5, 0)", "conduction_bottom_at": "zone-boundary point k = (0.5, 0.5, 0)", "least_direct_gap_eV": 2.99, "band_gap_with_spin_orbit_eV": null}, "structure": {"cell": {"a": 13.9, "b": 7.061, "c": 7.946, "beta": 91.11}, "sites": [["Pb", "4i", 0.1384, 0, 0.5282], ["Pa", "2a", 0, 0, 0], ["Br", "4i", 0.1935, 0, 0.9005], ["Br", "4i", 0.3152, 0, 0.3893], ["Br", "8j", 0.0455, 0.2587, 0.2561]], "relaxed_in": "r²SCAN+rVV10", "starting_structure": "a calculated one from the Alexandria database"}, "ground_state": {"method": "r²SCAN+rVV10", "program": "dft", "energy_above_hull_meV_per_atom": 77, "band_gap_eV": 1.19, "band_gap_with_spin_orbit_eV": 0.86, "magnetic_order": "ferromagnetic", "kind_of_order_is_decided_in_this_method": false}, "notes_on_the_results": {"notes": ["Both edges belong to the majority spin.", "The remaining notes are on the crystal's structure and ground state.", "The ground state's moments on protactinium are the spins alone, without the orbital moments that spin–orbit coupling brings. The real moments on protactinium, and their order, may be quite different, or they may vanish.", "The magnetic order is undecided, since the lowest states are too close to rank with confidence. The spins lie 7.1 Å or more apart and hardly couple, so they would be paramagnetic at all but the lowest temperatures."]}, "run_times": {"this_property": ["HSE06 single point with band energies, 2 runs (11 atoms, 18 k-points, bands at 4 k-points, spin-polarised): 98 s to 1.9 min each on 16 vCPUs (AMD EPYC).", "PBEsol+U single point, 2 runs (11 atoms, 9 k-points, spin-polarised): 11 to 20 s each on 4 vCPUs (Intel Xeon).", "PBEsol+U search for the lowest filling of the orbitals (11 atoms, 9 k-points, spin-polarised, light settings): 47 s on 4 vCPUs (Intel Xeon).", "Together these used 62 vCPU-minutes."]}}